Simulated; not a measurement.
{"formula": "Sr5Ag", "space_group": "C2/m", "property": "relaxed structure and formation energy", "method": {"name": "r²SCAN", "program": "dft", "known_error": "On alloys and other crystals with few anions or none in our tests, it missed measured formation enthalpies by 0.05 eV per atom and volumes by 1.5% on average. Its competing phases and elements may have used any of our builds. Put on one zero, their energies agreed within 0.13 meV per atom in nine of ten, but about one magnetic run in fifty ended in another state."}, "notes": ["A learned potential took the relaxation's first steps, and DFT finished it. No distortion of lower symmetry was looked for, except any that an order of spins or orbitals brings, so the crystal may be unstable against one.", "In our tests the cohesive energies of 22 transition metals missed by 0.4 eV per atom on average, and a compound carries its elements' errors in proportion.", "The states at the Fermi level are averaged over about 0.1 eV.", "A label such as Sr1 counts that element's sites, in the structure's order."], "values": {"formation_energy_eV_per_atom": null, "cohesive_energy_eV_per_atom": 2.03, "band_gap_eV": 0.0, "states_at_fermi_level_per_eV_per_atom": 0.77, "unenhanced_sommerfeld_coefficient_mJ_per_K2_per_mol_of_atoms": 1.8, "density_g_per_cm3": 3.19, "volume_Å3_per_atom": 47.44, "magnetic_order": "antiferromagnetic", "kind_of_order_is_decided_in_this_method": false, "net_moment_μB_per_formula_unit": 0.0, "dimensions_of_bonding": 3, "is_polar": false, "nearest_neighbours_Å": {"Sr–Ag": 3.24, "Sr–Sr": 3.92}, "neighbours": {"Sr1": "12 Sr at 4.14 to 4.43 Å [cuboctahedron]", "Sr2": "2 Ag at 3.71 Å and 11 Sr at 3.92 to 4.60 Å", "Sr3": "2 Ag at 3.24 Å (79° apart) and 10 Sr at 3.92 to 4.43 Å", "Ag": "8 Sr (4 at 3.24 and 4 at 3.71 Å)"}, "energy_above_hull_meV_per_atom": null}, "structure": {"cell": {"a": 14.343, "b": 4.144, "c": 10.347, "beta": 112.22}, "sites": [["Sr", "2a", 0, 0, 0], ["Sr", "4i", 0.3251, 0, 0.2127], ["Sr", "4i", 0.3795, 0, 0.6219], ["Ag", "2c", 0, 0, 0.5]], "relaxed_in": "r²SCAN", "before_relaxation": {"source": "a calculated one from the Alexandria database", "space_group": "C2/m", "cell": {"a": 14.315, "b": 4.157, "c": 10.054, "beta": 111.42}, "sites": [["Sr", "2a", 0, 0, 0], ["Sr", "4i", 0.3257, 0, 0.2081], ["Sr", "4i", 0.3743, 0, 0.6257], ["Ag", "2c", 0, 0, 0.5]]}}, "notes_on_the_results": {"notes": ["The energy above the hull has no value, since the competing phases weren't searched for spins that no one atom holds, which could lower them too. Nor were the elements, so the formation energy, which such spins could change by much of its size, has no value either. Another structure of this formula, one from Alexandria in space group P4/mmm, lies 24 meV per atom below the crystal's state without spin.", "The magnetic order is undecided, since the lowest states are too close to rank with confidence. The spin density's absolute value adds up to 2.40 μB per formula unit, and the moments within atomic spheres, without their signs, to 0.07. Before it's relaxed, this state lies 18.2 meV per atom below the one without spin. DFT often gives a metal weak moments that the real one lacks, so this one's may not be real.", "The lowest ferrimagnetic state lies 1.6 meV per atom above this one, with the full k-points and before either is relaxed."]}, "run_times": {"relaxation_and_ground_state": ["The learned potential PET-MAD, first guess at the structure, which DFT may not use (6 atoms): 16 s on 4 vCPUs (AMD EPYC).", "r²SCAN single point, 8 runs (6 atoms): from 9 s (120 k-points, light settings) to 2.0 min (120 k-points, spin-polarised, light settings) on 4 vCPUs (Intel Xeon), summing to 6.1 min.", "r²SCAN single point, 3 runs (12 atoms, spin-polarised, light settings): from 28 s (72 k-points) to 46 s (60 k-points) on 16 vCPUs, summing to 1.9 min.", "r²SCAN relaxation, 2 runs (6 atoms): 11 s (288 k-points, 6 steps) and 31 s (144 k-points, spin-polarised, 5 steps) on 16 vCPUs (AMD EPYC).", "r²SCAN single point, 21 runs: from 14 s (6 atoms, 80 k-points, light settings) to 8.9 min (6 atoms, 288 k-points, spin-polarised) on 4 vCPUs (Intel Xeon), summing to 71 min.", "r²SCAN relaxation (6 atoms, 288 k-points, spin-polarised, 4 steps): 4.7 min on 4 vCPUs (Intel Xeon).", "r²SCAN single point with band energies (6 atoms, 288 k-points, bands at 232 k-points, spin-polarised): 11 min on 4 vCPUs (Intel Xeon).", "Together these used 6.9 vCPU-hours."]}}